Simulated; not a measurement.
{"formula": "SrNbO3", "space_group": "Pm-3m", "property": "core-level binding energy in X-ray photoemission", "of": {"line": "Sr 3d5/2"}, "method": {"name": "HSE06 without the valence electrons' spin–orbit coupling, with a core electron lifted to the Fermi level on one atom in a supercell of 40 atoms, and the valence electrons relaxed (ΔSCF)", "program": "dft", "known_error": "In our tests without moments, this calculation in HSE06 put 15 measured lines of elements past Ti too low by 0.4 to 2.8 eV, so only differences between one element's crystals should be set against measurements."}, "notes": ["The energies are the calculation's own, with no measured line to set their scale. In the supercell, the DFT code's search for a lower state of the electrons was off. Satellites, vibrations and surfaces are left out.", "The remaining notes are on the crystal's structure and ground state.", "A measured crystal that otherwise matches it is reported with a distortion to a lower symmetry, which the calculated one lacks."], "structure": {"cell": {"a": 4.038}, "sites": [["Sr", "1a", 0, 0, 0], ["Nb", "1b", 0.5, 0.5, 0.5], ["O", "3c", 0, 0.5, 0.5]], "relaxed_in": "r²SCAN", "starting_structure": "a calculated one from the Materials Project"}, "values": {"binding_energy_from_the_fermi_level_eV": 134.19, "counted_from": "the Fermi level"}, "ground_state": {"method": "r²SCAN", "program": "dft", "energy_above_hull_meV_per_atom": 4, "magnetic_order": "none"}, "notes_on_the_results": {"notes": ["The same calculation in plain r²SCAN gives 135.49 eV. Part of that difference is the core's own, and alike in all of the element's crystals.", "The energies include −0.08 eV, by which a finer search of the k-points moves their zero in the ground state's own functional."]}, "run_times": {"this_property": ["HSE06 single point (5 atoms, 432 k-points): 12 s on 16 vCPUs (AMD EPYC).", "HSE06 ΔSCF core-level binding energy from a ground state and a spin-polarised core-hole run (40 atoms, 54 k-points): 6.2 min on 16 vCPUs (AMD EPYC).", "r²SCAN single point (5 atoms, 432 k-points): 3 s on 4 vCPUs (AMD EPYC).", "r²SCAN ΔSCF core-level binding energy from a ground state and a spin-polarised core-hole run (40 atoms, 54 k-points): 26 s on 16 vCPUs (AMD EPYC).", "Together these used 1.8 vCPU-hours."]}}